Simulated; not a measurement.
{"formula": "CoInO3", "space_group": "Pnma", "property": "spin–orbit splittings at the band edges", "method": {"name": "r²SCAN with spin–orbit coupling", "program": "dft", "known_error": "In our tests on 11 semiconductors with no atom heavier than tellurium, r²SCAN's split-off energies were typically 5% under the measured ones (in Carrier and Wei, arXiv:cond-mat/0403409), while its gaps are usually too narrow, and its spin splittings have had only one test against measurement (Sakano et al., arXiv:1205.3005)."}, "notes": ["The bands, and so the gap, were made self-consistent with spin–orbit coupling, with no atom moved.", "The crystal has an inversion, which with time reversal keeps every level twofold, so no band's spins are split.", "Coordinates of k are in the reciprocal axes of the conventional cell.", "The remaining notes are on the crystal's structure and ground state.", "In a compound of low-spin Fe, Co or Ni without moments, the gap in r²SCAN+U can be too wide as well as too narrow."], "values": {"r²SCAN_gap_without_the_coupling_eV": 0.99, "r²SCAN_gap_with_the_coupling_eV": 0.99, "valence_top_at": "zone-boundary point k = (0.5, 0, 0.5)", "conduction_bottom_at": "zone-boundary point k = (0.5, 0, 0.5)", "valence_spin_splitting_meV": 0, "valence_spin_splitting_coefficient_α_eV_Å": 0, "conduction_spin_splitting_meV": 0, "conduction_spin_splitting_coefficient_α_eV_Å": 0}, "structure": {"cell": {"a": 5.265, "b": 7.337, "c": 5.07}, "sites": [["Co", "4a", 0, 0, 0], ["In", "4c", 0.0632, 0.25, 0.4794], ["O", "4c", 0.4516, 0.25, 0.6175], ["O", "8d", 0.1997, 0.5623, 0.6957]], "relaxed_in": "r²SCAN+U (U = 2.3 eV on Co)", "starting_structure": "a calculated one from the Materials Project"}, "ground_state": {"method": "r²SCAN+U", "program": "dft", "energy_above_hull_meV_per_atom": 88, "magnetic_order": "none"}, "notes_on_the_results": {"notes": ["Without the coupling, neither edge is a threefold level that lies clear of the other bands, so no split-off energy is given."]}, "run_times": {"this_property": ["r²SCAN single point, 2 runs (20 atoms): 13 s (75 k-points) and 22 s (200 k-points) on 4 vCPUs (Intel Xeon).", "r²SCAN single point with band energies (20 atoms, 75 k-points, bands at 92 k-points): 10 s on 16 vCPUs (Intel Xeon).", "r²SCAN single point with band energies (20 atoms, 75 k-points, bands at 15 k-points): 21 s on 4 vCPUs (Intel Xeon).", "r²SCAN+SOC single point with band energies (20 atoms, 75 k-points, with a search for the band edges over many further k-points): 26 s on 16 vCPUs (Intel Xeon).", "Together these used 13 vCPU-minutes."]}}